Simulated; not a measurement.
{"formula": "YFe4As2", "space_group": "P4_2/mnm", "property": "plasma frequency and Fermi velocity", "method": {"name": "r²SCAN", "program": "The DFT code and BoltzTraP2 26.3.1", "known_error": "In our tests on 28 metals, its plasma frequencies missed the measured ones by 13% in the median and were mostly too high, most of all in the magnets Fe and FeSn, at 1.7 and 2.6 times the measured."}, "notes": ["BoltzTraP2 interpolated the bands from 252 irreducible k-points. The sums over the Fermi surface are at 300 K, without spin–orbit coupling. The plasma frequency is Drude's, unscreened. All electrons are taken to have one mean free path λ, which isn't calculated. Correlations that make electrons heavier are left out.", "These are the figures of the magnetic order that is given, and can change much with that order.", "The remaining notes are on the crystal's structure and ground state.", "r²SCAN puts the magnetic metals Cr, Fe and Co too low in energy beside many of their compounds, so one that has been made can seem unstable, most of all where that element is among its competing phases.", "r²SCAN can give a metal moments that are too large, or that the real one lacks, and can choose the wrong order."], "values": {"plasma_frequency_eV": 2.76, "rms_fermi_velocity_1e5_m_per_s": 3.17, "resistivity_times_mean_free_path_1e-16_ohm_m2": 24.4, "lowest_plasma_frequency_eV": 2.33, "highest_plasma_frequency_eV": 3.46, "resistivity_times_mean_free_path_along_best_axis_1e-16_ohm_m2": 16.6, "resistivity_times_mean_free_path_along_worst_axis_1e-16_ohm_m2": 32.0, "spin_polarisation_of_current_percent": 23}, "structure": {"cell": {"a": 7.565, "c": 3.724}, "sites": [["Y", "2a", 0, 0, 0], ["Fe", "8i", 0.15, 0.5828, 0], ["As", "4f", 0.2861, 0.2861, 0]], "relaxed_in": "r²SCAN", "starting_structure": "a guess, made by putting other elements into another crystal's structure, and relaxing or resizing it with learned potentials"}, "ground_state": {"method": "r²SCAN", "program": "dft", "energy_above_hull_meV_per_atom": 106, "magnetic_order": "ferromagnetic"}, "notes_on_the_results": {"notes": ["The plasma frequency is 2.33 eV in the ab plane and 3.46 along c, with a root mean square of 2.76.", "The resistivity times λ is 32.0 × 10⁻¹⁶ Ω m² in the ab plane and 16.6 along c, with a harmonic mean of 24.4.", "The mean plasma frequency is 2.16 eV for the majority spin and 1.71 eV for the minority spin, which add in squares. In these sums the two spins have 0.08 and 0.37 states per eV and atom, with root-mean-square velocities of 5.99 and 2.16 × 10⁵ m/s. With one relaxation time, the current's spin polarisation is 23%, in favour of the majority spin."]}, "run_times": {"this_property": ["r²SCAN single point with band energies, 5 runs (14 atoms, 400 k-points, spin-polarised): from 14 s (bands at 48 k-points) to 55 s (bands at 252 k-points) on 16 vCPUs, summing to 2.6 min.", "BoltzTraP2, band interpolation and Boltzmann transport, 3 runs (14 atoms, 16 bands): from 8 s (48 irreducible k-points) to 16 s (252 irreducible k-points) on 4 vCPUs (AMD EPYC), summing to 32 s.", "Together these used 45 vCPU-minutes."]}}